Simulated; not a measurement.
{"formula": "NbVP", "space_group": "Pnma", "property": "phonon spectrum", "method": {"name": "harmonic phonons by finite displacements in r²SCAN", "program": "The DFT code for the forces and phonopy 4.13 for the interpolation, with our own scripts for the force constants and sums", "known_error": "In our tests on crystals that r²SCAN makes metals without moments, the entropy at 298 K was typically 2% from the measured one and at worst 13% too low (13 crystals), the highest optical frequency at Γ, without any longitudinal shift, typically 4% and at worst 14% (14), and the zone's boundary wasn't tested."}, "notes": ["The force constants are from frozen waves at 9 distinct wavevectors, on a superlattice that is at least 13 Å across.", "The electrons are smeared by 0.15 eV, which weakens any anomaly that comes from the Fermi surface.", "The sums over the modes are given whether or not the crystal survives to each temperature, and leave out anharmonicity, thermal expansion and the electrons' part.", "The k-points can move a metal's low modes far: in our tests a denser mesh raised one by half in one metal, and made a large imaginary one real in another.", "An instability that the Fermi surface causes between the calculated wavevectors could be missed, as could a weak one to a uniform strain.", "The Debye temperature is that of a Debye spectrum with the same mean frequency, and can lie far from the usual one, which rests on the sound waves.", "The dispersion's lines are in the reciprocal axes of the conventional cell, and run from Γ up to the wave that doubles the primitive cell. A point with * is interpolated, which is least sure for the lowest branches, and can make a real mode imaginary.", "Wavevectors q are in the reciprocal axes of the conventional cell."], "structure": {"cell": {"a": 6.39, "b": 3.403, "c": 7.693}, "sites": [["Nb", "4c", 0.039, 0.25, 0.1679], ["V", "4c", 0.1361, 0.25, 0.5573], ["P", "4c", 0.2604, 0.25, 0.8605]], "relaxed_in": "r²SCAN", "starting_structure": "a calculated one from the Materials Project"}, "values": {"has_imaginary_modes": false, "highest_frequency_cm-1": 448, "optical_frequencies_at_gamma_cm-1": [137, 148, 154, 158, 159, 159, 160, 180, 184, 186, 211, 217, 220, 223, 232, 242, 254, 269, 275, 290, 319, 331, 352, 359, 367, 386, 391, 392, 395, 401, 420, 444, 447], "frequencies_at_zone_boundary_cm-1": {"q = (0, 0, 1/2)": [82, 82, 97, 97, 143, 143, 158, 158, 166, 166, 171, 171, 207, 207, 218, 218, 227, 227, 252, 252, 272, 272, 283, 283, 349, 349, 365, 365, 387, 387, 400, 400, 412, 412, 439, 439], "q = (1/2, 0, 0)": [94, 94, 111, 111, 138, 138, 154, 154, 162, 162, 164, 164, 201, 201, 204, 204, 232, 232, 241, 241, 280, 280, 311, 311, 339, 339, 361, 361, 392, 392, 393, 393, 398, 398, 445, 445], "q = (0, 1/2, 1/2)": [115, 115, 135, 135, 154, 154, 166, 166, 169, 169, 172, 172, 182, 182, 196, 196, 238, 238, 264, 264, 275, 275, 278, 278, 334, 334, 353, 353, 406, 406, 407, 407, 431, 431, 440, 440], "q = (1/2, 0, 1/2)": [118, 118, 126, 126, 128, 128, 146, 146, 160, 160, 165, 165, 205, 205, 215, 215, 231, 231, 259, 259, 266, 266, 287, 287, 339, 339, 364, 364, 395, 395, 399, 399, 411, 411, 435, 435], "q = (1/2, 1/2, 1/2)": [119, 119, 119, 119, 158, 158, 158, 158, 172, 172, 172, 172, 174, 174, 174, 174, 246, 246, 246, 246, 281, 281, 281, 281, 342, 342, 342, 342, 406, 406, 406, 406, 434, 434, 434, 434], "q = (1/2, 1/2, 0)": [122, 122, 122, 122, 158, 158, 158, 158, 162, 162, 162, 162, 179, 179, 179, 179, 249, 249, 249, 249, 283, 283, 283, 283, 342, 342, 342, 342, 404, 404, 404, 404, 434, 434, 434, 434], "q = (0, 1/2, 0)": [123, 123, 133, 133, 155, 155, 163, 163, 166, 166, 173, 173, 177, 177, 199, 199, 240, 240, 259, 259, 282, 282, 282, 282, 338, 338, 352, 352, 400, 400, 407, 407, 435, 435, 436, 436]}, "dispersion_cm-1": {"(ζ, 0, 0)": {"ζ = 0": [0, 0, 0, 137, 148, 154, 158, 159, 159, 160, 180, 184, 186, 211, 217, 220, 223, 232, 242, 254, 269, 275, 290, 319, 331, 352, 359, 367, 386, 391, 391, 395, 401, 420, 444, 447], "ζ = 1/4*": [48, 59, 89, 133, 139, 140, 147, 158, 160, 163, 174, 176, 194, 204, 211, 219, 226, 234, 241, 248, 275, 277, 298, 317, 332, 353, 358, 364, 386, 388, 393, 397, 400, 411, 444, 447], "ζ = 1/2": [94, 94, 111, 111, 138, 138, 154, 154, 162, 162, 164, 164, 201, 201, 204, 204, 232, 232, 241, 241, 280, 280, 311, 311, 339, 339, 361, 361, 392, 392, 393, 393, 398, 398, 445, 445]}, "(0, ζ, 0)": {"ζ = 0": [0, 0, 0, 137, 148, 154, 158, 159, 159, 160, 180, 184, 186, 211, 217, 220, 223, 232, 242, 254, 269, 275, 290, 319, 331, 352, 359, 367, 386, 391, 391, 395, 401, 420, 444, 447], "ζ = 1/4*": [104, 108, 134, 151, 154, 155, 159, 162, 167, 172, 173, 192, 193, 198, 199, 206, 223, 232, 245, 261, 267, 267, 288, 302, 329, 349, 352, 358, 383, 404, 410, 412, 417, 421, 430, 440], "ζ = 1/2": [123, 123, 133, 133, 155, 155, 163, 163, 166, 166, 173, 173, 177, 177, 199, 199, 240, 240, 259, 259, 282, 282, 282, 282, 338, 338, 352, 352, 400, 400, 407, 407, 435, 435, 436, 436]}, "(0, 0, ζ)": {"ζ = 0": [0, 0, 0, 137, 148, 154, 158, 159, 159, 160, 180, 184, 186, 211, 217, 220, 223, 232, 242, 254, 269, 275, 290, 319, 331, 352, 359, 367, 386, 391, 391, 395, 401, 420, 444, 447], "ζ = 1/4*": [43, 50, 80, 116, 135, 154, 159, 161, 164, 164, 175, 180, 197, 213, 214, 221, 225, 230, 242, 260, 269, 273, 282, 302, 336, 358, 362, 365, 387, 389, 396, 398, 401, 427, 432, 448], "ζ = 1/2": [82, 82, 97, 97, 143, 143, 158, 158, 166, 166, 171, 171, 207, 207, 218, 218, 227, 227, 252, 252, 272, 272, 283, 283, 349, 349, 365, 365, 387, 387, 400, 400, 412, 412, 439, 439]}}, "density_of_states": {"bin_width_cm-1": 25, "percent_of_modes": [0, 0, 1, 1, 5, 7, 17, 9, 5, 7, 7, 7, 1, 6, 5, 5, 10, 8]}, "mean_frequency_cm-1": 260, "mean_frequency_by_element_cm-1": {"Nb": 174, "V": 257, "P": 348}, "debye_temperature_of_the_mean_frequency_K": 498, "widest_gap_cm-1": 13, "branch_groups": [{"branches": 24, "range_cm-1": [0, 319], "kinetic_energy_percent": {"Nb": 48, "V": 40, "P": 11}}, {"branches": 4, "range_cm-1": [329, 367], "kinetic_energy_percent": {"P": 78, "V": 15}}, {"branches": 8, "range_cm-1": [380, 448], "kinetic_energy_percent": {"P": 77, "V": 21}}], "zero_point_energy_meV_per_atom": 48.3, "vibrational_free_energy_meV_per_atom": {"50 K": 48, "100 K": 47, "200 K": 36, "298 K": 16, "600 K": -85, "1000 K": -276}, "vibrational_entropy_J_per_K_mol_atoms": {"50 K": 0.9, "100 K": 5.2, "200 K": 15.3, "298 K": 23.4, "600 K": 39.5, "1000 K": 51.9}, "isochoric_heat_capacity_J_per_K_mol_atoms": {"50 K": 2.9, "100 K": 10.2, "200 K": 18.5, "298 K": 21.6, "600 K": 24.0, "1000 K": 24.6}, "isochoric_specific_heat_at_298_K_J_per_g_K": 0.371, "mean_on_site_force_constant_N_per_m": {"Nb": 182, "V": 222, "P": 236}, "rms_displacement_along_one_axis_at_298_K_Å": {"Nb": 0.059, "V": 0.061, "P": 0.061}, "rms_displacement_along_one_axis_at_0_K_Å": {"Nb": 0.034, "V": 0.039, "P": 0.042}, "rms_displacement_by_axis_at_298_K_Å": {"Nb": {"a": 0.062, "b": 0.057, "c": 0.059}, "V": {"a": 0.058, "b": 0.072, "c": 0.053}, "P": {"a": 0.061, "b": 0.057, "c": 0.065}}}, "ground_state": {"method": "r²SCAN", "program": "dft", "energy_above_hull_meV_per_atom": 0, "magnetic_order": "none"}, "notes_on_the_results": {"notes": ["The zone's boundary is listed only where a wave doubles the cell. The softest mode there has 59% of its kinetic energy on Nb, 24% on V and 17% on P, and moves the atoms mostly along a."]}, "run_times": {"this_property": ["r²SCAN single point (12 atoms, 512 k-points): 23 s on 4 vCPUs (AMD EPYC).", "r²SCAN single point, 68 runs: from 26 s (12 atoms, 512 k-points) to 2.6 min (48 atoms, 128 k-points) on 16 vCPUs (AMD EPYC), summing to 88 min.", "phonopy, phonon spectrum and thermal properties from given force constants (12 atoms): 2 s on 4 vCPUs (AMD EPYC).", "phonopy, phonon density of states from given force constants (12 atoms): 2 s on 4 vCPUs (AMD EPYC).", "phonopy, phonon dispersion from given force constants (12 atoms): 2 s on 4 vCPUs (AMD EPYC).", "Together these used 23 vCPU-hours."]}}